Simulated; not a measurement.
{"site": "a dangling bond on Ga, backed by three N", "place": "0.7 Å into the GaN from interface 1, the Ga face, (0001), of GaN under SiO₂", "stack": "SiO₂ on the polar faces of GaN", "series": ["a molecule that passivates one dangling bond and frees an H atom (at H155, a dangling bond on Ga, backed by three N) in a stack of SiO₂ on the polar faces of GaN, by the molecule", "the step X• + NH₃ → X–NH₂ + H (X is the site's own atom), at the dangling bonds in a stack of SiO₂ on the polar faces of GaN"], "model": "The clean cell has 266 atoms and is 11.5 × 11.5 Å in the plane. It repeats 12 Å of GaN and 13 Å of amorphous SiO₂, with no vacuum. In the plane the GaN has r²SCAN's lattice constant (a = 3.184 Å). The film is one small, fully bonded network of about 2.3 g/cm³, which stands in for the glass. Interface 1 has 12 Ga–O bonds to the film. Interface 2 has seven N–Si and four N–Ga bonds to the film, with four Ga atoms in the film beside it. Both faces' bonding was chosen by counting electrons, to fill every bond and to offset the crystal's polarisation. The cell has one threefold Ga atom and three threefold O atoms. The cell is one of 48 networks that were annealed by switching bonds under a model of springs, with six H atoms on chosen sorts of site. The learned potential PET-MAD relaxed the lowest, and r²SCAN chose among eight for a low energy, a clean gap, a small field in the channel and a usual density. The cell was aged until 47 anneals and pushes with PET-MAD proposed nothing that r²SCAN put 0.01 eV lower. r²SCAN then relaxed its atoms and its period. A real interface has many local structures, and this is only one.", "method": "Plane-wave PAW DFT in our DFT code, with waves that fade out about a cutoff of 510 eV and end at 561, the one k-point (¼, ¼, ¼) and 0.01 eV of Gaussian smearing. A model of springs sketched routes for this step, with its possible partners and the sides from which they meet. A learned potential followed those, and proposed 3 routes. The meta-GGA r²SCAN took a single point at each one's top, and relaxed the ends of the lowest 2, with all atoms free in a fixed lattice. It ran a climbing-image nudged elastic band of five inner images on 1 of them. That path's top came before one of its bonds broke, so it was run again for the part in which that breaks, which is the part given. The screened hybrid HSE06 then relaxed that route's ends and band again. The values in the double range-separated hybrid HISS and the long-range corrected hybrid LC-ωPBE are single points on HSE06's structures. The values in r²SCAN+rVV10 and the GGA RPBE are single points on r²SCAN's structures. The periodic images of each stage's fitted dipole are removed by this study's own model of layered dielectrics. Every functional's start, top and end were solved with a search for lower electronic states. This is one step at one site of one model, and another mechanism can be lower. The energies have no vibrations, tunnelling or temperature.", "known_errors": "Against 10 measured activation energies of H₂'s reaction with dangling bonds and of the H's loss, with zero-point terms, HSE06 was 0.35 eV off on average (16% of their size). That missed our marks, but beat predicting no change between like cases. The others' mean misses were: HISS 0.36 eV (17%), r²SCAN 0.39 eV (18%). At the Si and Ge of a channel, its barriers counted from H₂ in the gas were on average 0.33 eV too low (21%), and its energies to free an H atom 0.48 eV too high (18%). Some of the measured barriers count from H₂ dissolved in the oxide, which could move that first error by 0.1 eV (6%) either way. Those are all in Si, SiGe, SiC or SiO₂, and no other material's, passivant's or step's energy was checked. In 162 cases drawn at random, a wider search from another seed found a top over 0.1 eV lower in r²SCAN for 11, by up to 1.05 eV (65% of its barrier). In 124 cases, VASP's r²SCAN barrier on the same structures differed by 0.01 eV on average (0.9%). A site alone was relaxed once from the clean stack's structure, with no search for lower forms. ", "notes": ["In HSE06 and r²SCAN the H that is given off ends bonded to Ga149, and not as a free atom.", "This is only the part of a route in which N267–H270 breaks, and its start is a well on that route. "], "conventions": "The reaction energy is the end's less the start's. Each is this route's own local minimum, with the reactants or the products side by side, and their lowest form can lie well under it. Atoms keep their numbers in the clean stack, but for added ones and the site's own H, which follow those, and z runs across the layers. Each near atom is given in one periodic image, so a bond may cross the cell's edge. An IAO charge is an atom's charge in our DFT code's intrinsic atomic orbitals.", "bonds_in_HSE06": {"broken": ["N267–H270"], "formed": ["Ga149–H270"]}, "paths": {"HSE06": {"distance_along_it_angstrom": [0.0, 0.94, 1.75, 2.56, 3.12, 3.92, 4.55], "uncorrected_energy_eV": [0.0, 0.03, 0.26, 1.52, 1.47, 1.34, 1.24], "lengths_angstrom": {"Ga149–H270": [3.01, 2.57, 2.18, 1.61, 1.55, 1.54, 1.55], "N267–H270": [1.02, 1.02, 1.96, 2.5, 2.69, 2.75]}}, "r²SCAN": {"distance_along_it_angstrom": [0.0, 0.86, 1.75, 2.56, 3.18, 3.92, 4.49], "uncorrected_energy_eV": [0.0, 0.02, 0.23, 1.4, 1.31, 1.17, 1.09], "lengths_angstrom": {"Ga149–H270": [3.0, 2.6, 2.19, 1.6, 1.54, 1.54, 1.54], "N267–H270": [1.02, 1.02, 1.96, 2.53, 2.71, 2.76]}}}, "hydrogen's_vibrations_in_r²SCAN": {"moving_atoms_with_all_others_held": ["H270"], "harmonic_modes_per_cm": {"start": [970, 1229, 3336], "top": [47, 718, 1690], "end": [656, 687, 2031]}, "note": "The top's unstable mode needs atoms that are held here, so it isn't among these, and the top's zero-point term keeps a mode too many.", "zero_point_energy_to_add_eV": {"barrier": {"H": -0.191, "D": -0.135}, "reverse_barrier": {"H": -0.057, "D": -0.04}, "reaction_energy": {"H": -0.134, "D": -0.095}}}, "electrons_in_HSE06": {"gap of GaN, eV": 3.21, "start": {"iao_charges": {"N267": -0.71, "H268": 0.32, "H269": 0.33, "H270": 0.32, "Ga141": 0.89}, "hirshfeld_spins": {"Ga149": 0.51, "N135": 0.08}, "localised orbitals over the valence edge of GaN": [{"eV": 2.3, "spin": "up", "filling": 1.0, "largest_shares": {"Ga149": 0.46, "N135": 0.09, "N133": 0.08, "N123": 0.07}}]}, "top": {"iao_charges": {"N267": -0.52, "H268": 0.32, "H269": 0.33, "H270": -0.05, "Ga141": 0.89}, "hirshfeld_spins": {"N267": 0.62, "Ga149": 0.11}, "localised orbitals over the valence edge of GaN": [{"eV": -0.02, "spin": "up", "filling": 1.0, "largest_shares": {"H270": 0.29, "N267": 0.15, "N135": 0.08, "Ga149": 0.07}}, {"eV": 2.8, "spin": "down", "filling": 0.0, "largest_shares": {"N267": 0.47, "H270": 0.15}}]}, "end": {"iao_charges": {"N267": -0.44, "Ga141": 0.89}, "hirshfeld_spins": {"N267": 0.74}, "localised orbitals over the valence edge of GaN": [{"eV": 2.96, "spin": "down", "filling": 0.0, "largest_shares": {"N267": 0.59}}]}}, "ends_in_HSE06": {"start": [{"atom": "N267", "bonds_angstrom": {"H270": 1.015, "H268": 1.015, "H269": 1.037, "Ga141": 1.948}, "bond_angles_degrees": [103.6, 105.0, 109.2, 109.3, 109.7, 119.5]}, {"atom": "H268", "bonds_angstrom": {"N267": 1.015}}, {"atom": "H269", "bonds_angstrom": {"N267": 1.037}}, {"atom": "H270", "bonds_angstrom": {"N267": 1.015}}, {"atom": "Ga141", "bonds_angstrom": {"N125": 1.916, "N123": 1.927, "N267": 1.948, "N126": 1.951}, "bond_angles_degrees": [95.3, 108.3, 111.5, 112.5, 113.5, 115.4]}], "end": [{"atom": "N267", "bonds_angstrom": {"H268": 1.017, "H269": 1.021, "Ga141": 1.943}, "bond_angles_degrees": [111.9, 120.5, 126.8]}, {"atom": "H268", "bonds_angstrom": {"N267": 1.017}}, {"atom": "H269", "bonds_angstrom": {"N267": 1.021}}, {"atom": "H270", "bonds_angstrom": {"Ga149": 1.545}}, {"atom": "Ga141", "bonds_angstrom": {"N125": 1.917, "N123": 1.922, "N267": 1.943, "N126": 1.946}, "bond_angles_degrees": [96.0, 108.5, 111.3, 113.0, 113.4, 114.4]}]}, "near_atoms_in_HSE06_angstrom": {"start": {"H270": [1.59, 0.05, 0.58], "Ga149": [-0.61, 0.01, -1.47], "N267": [1.89, -0.87, 0.26], "H269": [1.08, -1.52, 0.28], "H268": [2.53, -1.27, 0.94], "O260": [-1.09, -1.17, 1.93], "N123": [0.69, -1.26, -2.31], "O152": [0.11, -2.73, 0.09], "N135": [-0.06, 1.82, -2.15], "Ga141": [2.42, -0.77, -1.61], "Si201": [-1.18, -2.56], "O154": [2.19, 1.94, 0.38], "N133": [-2.42, -0.49, -2.13], "Ga142": [1.68, 2.3, -1.37], "Ga148": [0.2, -3.04, -1.7], "N126": [2.94, 1.02, -2.18], "Si178": [3.1, 1.71, 1.68], "O223": [2.21, 1.7, 3.01], "O219": [3.93, 0.31, 1.67], "Ga108": [0.7, -1.25, -4.2], "O259": [3.49, -2.24, 2.11], "N125": [3.79, -2.0, -2.14], "H156": [3.25, -3.84, 0.02], "Si197": [4.69, -1.11, 1.9], "Ga111": [2.91, 1.02, -4.15], "Si198": [3.11, -3.74, 2.67], "O229": [5.45, -1.45, 0.52], "Ga110": [3.8, -2.01, -4.09]}, "top, those over 0.1 Å from the start": {"H270": [0.0, 0.0, 0.0], "Ga149": [-0.52, 0.0, -1.52], "N267": [1.78, -0.8, 0.19], "H269": [1.23, -1.64, 0.42], "H268": [2.09, -0.29, 0.99], "O154": [2.24, 2.03, 0.35], "O223": [2.19, 1.8, 3.0], "O219": [3.81, 0.3, 1.68], "Si197": [4.58, -1.13, 1.87]}, "end, those over 0.1 Å from the start": {"H270": [-0.56, 0.19, 0.04], "H269": [2.29, -1.6, 0.91], "H268": [1.21, -0.33, 0.64], "O260": [-1.0, -1.19, 2.03], "O152": [-2.61, 0.11], "Si201": [-2.5], "O219": [3.82, 0.23, 1.62]}}, "run_times": ["r²SCAN relaxation in our DFT code (266 atoms): 59 s on 16 vCPUs (AMD EPYC).", "r²SCAN single point with a search for lower states in our DFT code, 2 runs (265 to 266 atoms): 203 to 446 s each on 16 vCPUs (AMD EPYC, Intel Xeon).", "sketches of the reaction's routes from a model of springs, 2 runs: 7 s each on 2 vCPUs (AMD EPYC).", "searches for saddles and their ends with a learned potential, and not DFT, 2 runs (269 atoms): 129 to 150 s each on one shared H100.", "r²SCAN single point in our DFT code, 9 runs (269 atoms): 96 to 470 s each on 16 vCPUs (AMD EPYC, AMD EPYC 9R45, Intel Xeon, Intel Xeon 6975P-C).", "r²SCAN relaxation of a reaction's end in our DFT code, 21 runs (265 to 269 atoms): 240 to 1,785 s each on 16 vCPUs (AMD EPYC, AMD EPYC 9755, Intel Xeon, Intel Xeon 6975P-C).", "r²SCAN elastic band in our DFT code, 3 runs (269 atoms): 2,794 to 3,095 s each on 32 vCPUs (AMD EPYC, Intel Xeon).", "r²SCAN single point with a search for lower states in our DFT code, 3 runs (269 atoms): 15 to 16 s each on one H100.", "HSE06 relaxation in our DFT code (266 atoms): 371 s on 16 vCPUs (AMD EPYC).", "HSE06 single point with a search for lower states in our DFT code, 2 runs (265 to 266 atoms): 35 to 41 s each on one H200.", "HSE06 relaxation of a reaction's end in our DFT code, 2 runs (269 atoms): 23 to 25 s each on one H100.", "HSE06 elastic band in our DFT code (269 atoms): 221 s on one H100.", "HSE06 single point with a search for lower states in our DFT code, 3 runs (269 atoms): 44 to 46 s each on one H100.", "HSE06 relaxation of a reaction's end in our DFT code (265 atoms): 21 s on one H200.", "HISS single point with a search for lower states in our DFT code, 3 runs (269 atoms): 56 to 57 s each on one H100.", "HISS single point with a search for lower states in our DFT code, 2 runs (265 to 266 atoms): 59 to 93 s each on one H200.", "RPBE single point with a search for lower states in our DFT code, 3 runs (269 atoms): 13 to 14 s each on one H100.", "RPBE single point with a search for lower states in our DFT code, 2 runs (265 to 266 atoms): 166 to 206 s each on 16 vCPUs (AMD EPYC, Intel Xeon).", "r²SCAN+rVV10 single point with a search for lower states in our DFT code, 3 runs (269 atoms): 16 s each on one H100.", "r²SCAN+rVV10 single point with a search for lower states in our DFT code, 2 runs (265 to 266 atoms): 204 to 431 s each on 16 vCPUs (AMD EPYC, Intel Xeon).", "LC-ωPBE single point with a search for lower states in our DFT code, 3 runs (269 atoms): 84 to 87 s each on one H100.", "LC-ωPBE single point with a search for lower states in our DFT code, 2 runs (265 to 266 atoms): 81 to 87 s each on one H200.", "r²SCAN displacements of hydrogen in our DFT code, 3 runs (269 atoms): 476 to 776 s each on 16 vCPUs (Intel Xeon).", "search of the reaction's routes with the learned potential PET-MAD (269 atoms): 898 s on 16 vCPUs (Intel Xeon)."]}